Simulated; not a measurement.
{"formula": "La8RhIr3Au4", "space_group": "R-3m", "property": "optical response and colour of a metal", "method": {"name": "r²SCAN", "program": "dft", "known_error": "In our tests on 21 metals, its reflectance near 633 nm missed the measured one by 4 percentage points in the median, but by 19 to 28 in copper, TiN and AuAl₂, and in an earlier test by 38 in VN."}, "notes": ["The spectrum is that of independent particles, without local fields or spin–orbit coupling. The free electrons' damping isn't calculated, but taken as 0.1 eV. The transitions between bands are smeared by 0.1 eV, and their lifetimes, which would smooth peaks and dips, are left out.", "A reflectance is a flat surface's at normal incidence, and the colour is that of its mirror reflection in daylight. They and ε are means over polarisations. The film is free-standing and has that mean ε, and the sunlight is AM1.5G. The sphere is far smaller than the wavelength, and a value for a range is a mean over photon energy. The dip is the lowest clear local minimum from 390 to 750 nm, and its place is only rough.", "r²SCAN puts the filled d bands of Au too high, so any transitions from them begin too low, in a true metal by some tenths of an eV. r²SCAN misplaces the f levels of La, so the transitions from or to them are unreliable.", "The lowest plasmon is taken as the first energy at which ε₁ rises through zero with an ε₂ under 2, or under 5 if that zero is sharp. The strongest peak of energy loss can lie far higher. Over 8 eV ε₁ often grazes zero, so the plasmon can be many eV wide, and another zero could have counted. Its energy hasn't been tested against measurement."], "values": {"unscreened_plasma_energy_of_free_electrons_eV": 3.31, "least_unscreened_plasma_energy_over_polarisations_eV": 3.15, "polarisation_of_plasmon_and_onset": "along c", "lowest_plasmon_eV": 11.12, "interband_onset_eV": null, "reflectance_percent": {"450 nm": 40, "550 nm": 48, "633 nm": 62, "650 nm": 63}, "permittivity_at_633_nm": {"ε1": -7.8, "ε2": 17}, "dip_in_reflectance": {"wavelength_nm": 490, "reflectance_percent": 39}, "interband_ε2": {"0.5 eV": 56, "0.75 eV": 18, "1 eV": 15, "1.25 eV": 23, "1.5 eV": 28, "2 eV": 15, "3 eV": 13, "5 eV": 7.0}, "plasmonic_quality_−ε1/ε2_at_633_nm": 0.45, "colour_CIELAB": {"L*": 76, "a*": 9, "b*": 11, "C*": 14}, "sunlight_absorbed_by_an_opaque_piece_percent": 45, "daylight_through_a_10_nm_film_percent": 36, "width_of_hyperbolic_range_eV": 0.0, "absorption_of_a_small_sphere_in_water_um2_per_um3": {"400 to 700 nm": 18, "700 to 1350 nm": 5.3}, "mean_interband_ε2_from_800_to_2500_nm": 24}, "structure": {"cell": {"a": 8.462, "c": 21.608}, "sites": [["La", "6c", 0, 0, 0.2609], ["La", "18h", 0.1661, 0.8339, 0.5941], ["Rh", "3a", 0, 0, 0], ["Ir", "9e", 0.5, 0, 0], ["Au", "3b", 0, 0, 0.5], ["Au", "9d", 0.5, 0, 0.5]], "relaxed_in": "r²SCAN", "starting_structure": "a calculated one from the Alexandria database"}, "ground_state": {"method": "r²SCAN", "program": "dft", "energy_above_hull_meV_per_atom": 39, "magnetic_order": "none"}, "notes_on_the_results": {"notes": ["The free electrons' plasma energy is 3.31 eV (3.1 across c and 3.6 along c). The plasmon is given for light polarised along c, where the crystal conducts best. That polarisation's ε₁ first rises through zero at 0.89 eV, but with an ε₂ of 15 that is too damped to count as a plasmon. The lowest zero that is sharp, or has little loss, is the plasmon at 11.12 eV.", "Up to 8 eV, the mean ε₂ of the transitions between bands has local peaks of 28 at 1.6 eV and 17 at 3.3 eV. For light polarised along c, the ε₂ of the transitions between bands is already over 1 at 0.3 eV, the lowest energy that is looked at, so no onset is given. A clear window, in which it stays under 1 just above the plasmon, is looked for only where the plasmon lies under 5 eV.", "Between 0.5 and 5 eV, a small sphere of it in water absorbs with its most prominent peak at 2.32 eV, where its cross-section for each volume is 23 μm² per μm³ and ε is −2.1 + 9.8i for the polarisation that absorbs most. By 5 eV that cross-section has risen further, to 76. The sphere's plasmon needs ε₁ near −3.5 and a small ε₂.", "From 3.26 eV to 3.47 eV, ε₁ is negative for one polarisation and positive for another, and that is the widest of several such stretches. But to count as hyperbolic it has to be larger in size than ε₂ in both, and no such range is 0.05 eV wide. Within that stretch it comes nearest at 3.37 eV, where ε is −2.9 + 16i across c and 2.9 + 16i along c."]}, "run_times": {"this_property": ["r²SCAN single point with independent-particle optics (16 atoms, 5×5×5 k-mesh, 356 bands, k·p interpolation between the k-points): 2.8 min on 4 vCPUs (AMD EPYC)."]}}